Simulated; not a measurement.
{"formula": "Sr2Pd4CuSn3", "space_group": "P-4m2", "property": "Bader charges", "method": {"name": "r²SCAN, with Bader's analysis of the density", "program": "our DFT code", "known_error": "In our tests on over 100 crystals, our DFT code's and VASP's mean charges of an element differed by 0.01 e in the median, and by about 0.3 e at most, in perchlorates, where our DFT code's match a calculation with all the electrons."}, "notes": ["Sites are numbered by element in the order of the structure's list, and are given only where an element's atoms differ by 0.05 e or more.", "A Bader charge is not an oxidation state: in a salt it's usually smaller, and in an alloy it also counts how the atoms share the space.", "Our own script averages the atoms' charges, and gives any maximum of the density on a bond between two like atoms of a non-metal or metalloid to those atoms.", "Electrons between the atoms, as in an electride, count as an atom's unless the density has a maximum there.", "The values leave out spin–orbit coupling."], "values": {"mean_charges_e": {"Sr": 1.43, "Pd": -0.83, "Cu": -0.04, "Sn": 0.17}, "charges_of_unlike_sites_e": {"Pd1": -0.74, "Pd2": -0.74, "Pd3": -0.93}, "mean_basin_volumes_Å3": {"Sr": 19.3, "Pd": 23.8, "Cu": 17.1, "Sn": 23.7}}, "structure": {"cell": {"a": 4.548, "c": 10.738}, "sites": [["Sr", "2g", 0, 0.5, 0.2564], ["Pd", "1a", 0, 0, 0], ["Pd", "1b", 0.5, 0.5, 0], ["Pd", "2g", 0, 0.5, 0.625], ["Cu", "1c", 0.5, 0.5, 0.5], ["Sn", "1d", 0, 0, 0.5], ["Sn", "2g", 0, 0.5, 0.8721]], "relaxed_in": "r²SCAN", "starting_structure": "a calculated one from the Alexandria database"}, "ground_state": {"method": "r²SCAN", "program": "our DFT code", "energy_above_hull_meV_per_atom": 33, "magnetic_order": "none"}, "run_times": {"this_property": ["Our DFT code, r²SCAN single point with Bader charges (10 atoms, 384 k-points): 68 s on 4 vCPUs (AMD EPYC)."]}}